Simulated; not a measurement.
{"formula": "LiCoPdO4", "space_group": "Imma", "property": "magnetic ground state among collinear orders", "method": {"name": "r²SCAN+U (U = 2.3 eV on Co)", "program": "dft", "known_error": "On oxides and halides with a U in our tests, it told rightly whether a magnet has a net moment or is an antiferromagnet in 158 of 184, missed measured ordered moments by 0.3 μB on average, and gave an order to 10 of 11 that really have none. Its competing phases and elements may have used any of our builds. Put on one zero, their energies agreed within 0.13 meV per atom in nine of ten, but about one magnetic run in fifty ended in another state."}, "notes": ["In a compound of low-spin Fe, Co or Ni without moments, the gap in r²SCAN+U can be too wide as well as too narrow."], "structure": {"cell": {"a": 5.681, "b": 5.96, "c": 8.25}, "sites": [["Li", "4e", 0, 0.25, 0.6331], ["Co", "4c", 0.25, 0.25, 0.25], ["Pd", "4a", 0, 0, 0], ["O", "8h", 0, 0.0343, 0.2417], ["O", "8i", 0.2336, 0.25, 0.0181]], "relaxed_in": "r²SCAN+U (U = 2.3 eV on Co)", "starting_structure": "a guess, made by putting other elements into another crystal's structure, and relaxing or resizing it with learned potentials"}, "values": {"magnetic_order": "none", "kind_of_order_is_decided_in_this_method": true, "net_moment_μB_per_formula_unit": 0.0}, "ground_state": {"method": "r²SCAN+U", "program": "dft", "energy_above_hull_meV_per_atom": 0}, "notes_on_the_results": {"notes": ["This is the lowest state found from six collinear starts. With the two compared states relaxed and with the full k-points, this state lies 647 meV per Co below parallel spins. Of the final runs with clear moments, the lowest is antiferromagnetic, with moments of up to 3.0 μB, and lies 639 meV per Co above the ground state.", "A run that starts from free atoms' orbitals, with high parallel spins, ends instead in another insulating state with moments of 3.0 μB. That lies 164 meV per atom above the lowest state that a search of the orbitals finds, with both on a starting guess that a learned potential had relaxed and DFT hadn't."]}}